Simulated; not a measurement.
{"formula": "SrHfN2", "space_group": "R-3m", "property": "lattice thermal conductivity", "of": {"temperature_K": 300}, "method": {"name": "the phonons' Boltzmann equation with three-phonon, four-phonon and isotope scattering, and wave-like tunnelling between branches, on forces from r²SCAN", "program": "The DFT code, phono3py 4.13 and FourPhonon 1.3, with our own scripts for the force constants", "known_error": "In our test of r²SCAN near 300 K on 44 crystals that are bonded in three dimensions, it lay typically 13% above single crystals' measured values and 50% above polycrystals', and one in ten was off by a factor of 2."}, "notes": ["The crystal is taken as perfectly ordered, and any mixing of its elements on one kind of site, as in a solid solution, would usually lower the conductivity, and greatly if their masses differ widely.", "The conductivity is a mean over directions, for the perfect lattice as it is at 0 K, whether or not that survives to this temperature.", "The force constants were fitted to the forces in 108 randomly displaced supercells, with Born charges found by perturbation theory with r²SCAN.", "The strongest bonds set the cubic forces' share, which says little of a loosely held atom.", "The carriers' medians are weighted by the heat that each mode carries, and that of the free path needn't be the product of the other two. These medians follow whichever modes still carry the heat, so more scattering can raise them.", "Branches are counted from the lowest at each wavevector.", "The phonons' mesh has 3,969 wavevectors, and a listed mode's share of the heat is that of all its equivalent wavevectors together. The modes nearest Γ also stand for the longer waves that the mesh misses, so their shares, and those of the lowest frequencies, depend on the mesh.", "Tunnelling between branches is in the conductivity, and is left out of the shares of the heat and of the medians.", "The grains' walls are taken to scatter every phonon. The values by axis within one grain have the bulk crystal's tunnelling.", "Wavevectors q are in the reciprocal axes of the conventional cell.", "The values leave out spin–orbit coupling.", "The remaining notes are on the crystal's structure and ground state.", "A real form can lie above another if it is made at high pressure or temperature. DFT can also misrank two forms, as r²SCAN puts rutile above anatase, and hcp Co above bcc."], "caution": "The crystal's structure or ground state is in some doubt; see the notes after the results.", "structure": {"cell": {"a": 3.341, "c": 17.712}, "sites": [["Sr", "3a", 0, 0, 0], ["Hf", "3b", 0, 0, 0.5], ["N", "6c", 0, 0, 0.2328]], "relaxed_in": "r²SCAN", "starting_structure": "a calculated one from the Materials Project"}, "values": {"conductivity_W_per_m_K": 7.0, "conductivity_by_axis_W_per_m_K": {"a": 7.7, "b": 7.7, "c": 5.5}, "isotopically_pure_conductivity_W_per_m_K": 7.0, "conductivity_in_100_nm_grains_W_per_m_K": 5.6, "conductivity_by_axis_within_one_100_nm_grain_W_per_m_K": {"a": 6.3, "b": 6.3, "c": 4.0}, "frequency_below_which_heat_is_carried_in_100_nm_grains_cm-1": {"50%": 122, "90%": 246}, "percent_of_heat_by_the_lowest_three_branches_in_100_nm_grains": 55, "lattice_thermal_diffusivity_mm2_per_s": 2.9, "isochoric_heat_capacity_MJ_per_m3_K": 2.4, "heat_carriers": {"median_free_path_nm": 9.9, "median_speed_km_per_s": 2.8, "median_lifetime_ps": 4.2, "percent_of_heat_capacity_that_carries_half_the_heat": 4.6}, "frequency_below_which_heat_is_carried_cm-1": {"50%": 108, "90%": 209}, "percent_of_heat_by_frequency_cm-1": {"0 to 50": 19, "50 to 100": 28, "100 to 150": 28, "150 to 200": 14, "200 to 250": 4, "250 to 300": 1, "300 to 350": 2, "over 350": 5}, "percent_of_heat_by_branch": {"1": 11, "2": 26, "3": 25, "4": 13, "5": 12, "6": 4, "7 to 12": 8}, "modes_that_carry_the_most_heat": [{"branch": 3, "at": "q = (1/21, 0, 0)", "equivalent_wavevectors": 6, "frequency_cm-1": 34, "speed_km_per_s": 6.1, "lifetime_ps": 29, "percent_of_heat": 3.0}, {"branch": 3, "at": "q = (0, 0, 1/3)", "equivalent_wavevectors": 2, "frequency_cm-1": 41, "speed_km_per_s": 6.5, "lifetime_ps": 49, "percent_of_heat": 2.5}, {"branch": 3, "at": "q = (0, 1/21, 1/3)", "equivalent_wavevectors": 6, "frequency_cm-1": 50, "speed_km_per_s": 5.9, "lifetime_ps": 19, "percent_of_heat": 1.8}, {"branch": 2, "at": "q = (1/21, 0, 0)", "equivalent_wavevectors": 6, "frequency_cm-1": 20, "speed_km_per_s": 3.4, "lifetime_ps": 51, "percent_of_heat": 1.7}, {"branch": 3, "at": "q = (1/21, 1/21, 1/3)", "equivalent_wavevectors": 12, "frequency_cm-1": 67, "speed_km_per_s": 5.5, "lifetime_ps": 12, "percent_of_heat": 1.5}, {"branch": 2, "at": "q = (0, 1/21, 1/3)", "equivalent_wavevectors": 6, "frequency_cm-1": 32, "speed_km_per_s": 3.7, "lifetime_ps": 40, "percent_of_heat": 1.5}, {"branch": 1, "at": "q = (1/21, 0, 0)", "equivalent_wavevectors": 6, "frequency_cm-1": 19, "speed_km_per_s": 3.4, "lifetime_ps": 42, "percent_of_heat": 1.3}, {"branch": 3, "at": "q = (1/21, 0, 1/3)", "equivalent_wavevectors": 6, "frequency_cm-1": 51, "speed_km_per_s": 5.8, "lifetime_ps": 13, "percent_of_heat": 1.2}], "heat_capacity_weighted_anharmonic_linewidth_percent_of_frequency": 3.6, "cubic_forces_at_classical_thermal_displacements_percent_of_harmonic": 13, "four_phonon_percent_of_heat_carrying_phonons_scattering": 14, "tunnelling_percent_of_conductivity": 4}, "ground_state": {"method": "r²SCAN", "program": "dft", "energy_above_hull_meV_per_atom": 17, "magnetic_order": "none"}, "notes_on_the_results": {"notes": ["The conductivity would be 18% higher without four-phonon scattering, and 2% lower in the relaxation-time approximation.", "Our own correction for the longest sound waves, which phono3py's mesh samples poorly, gives 7% of the conductivity.", "Tunnelling isn't calculated again for the mean values without four-phonon scattering, with one isotope of each element and in grains, but is held at 0.26 W/(m K).", "By the fitted force constants, the lowest optical mode at Γ is 88 cm⁻¹, moving the atoms mostly perpendicular to c, with 48% of its kinetic energy on Sr, 39% on Hf and 12% on N; and the lowest mode of the waves that double the cell, at q = (0, 1/2, 1), is 53 cm⁻¹, moving the atoms mostly perpendicular to c, with 86% of its kinetic energy on Hf.", "A separate calculation of its harmonic spectrum, by frozen waves, found no imaginary mode at its own wavevectors.", "The remaining notes are on the crystal's structure and ground state.", "The crystal lies 17 meV per atom above another structure of this formula, one from the Materials Project in space group P4/nmm.", "At its size, the gap in r²SCAN is typically 20 to 40% too narrow, by our tests, and can be under half the real one."]}, "run_times": {"this_property": ["Drawing of randomly displaced supercells: 1 s on 4 vCPUs (AMD EPYC).", "r²SCAN single point, 108 runs: from 10 s (16 atoms, 3×3×3 k-mesh) to 38 s (32 atoms, 18 k-points) on 4 vCPUs (AMD EPYC), summing to 39 min.", "r²SCAN single point, 4 runs (32 atoms): from 14 s (32 k-points) to 19 s (36 k-points) on 16 vCPUs (AMD EPYC), summing to 67 s.", "r²SCAN DFPT permittivity and Born charges with their ground state (4 atoms, 400 k-points, 1,350-point k-mesh for the density and further k-points of its own for the field's response): 62 s on 4 vCPUs (AMD EPYC).", "phono3py and FourPhonon, phonon Boltzmann transport with three-phonon scattering and randomly sampled four-phonon processes, after a fit of force constants to given forces (4 atoms, 3,969 three-phonon q-points): 3.2 min on 16 vCPUs (Intel Xeon).", "Together these used 3.8 vCPU-hours."]}}